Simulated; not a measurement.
{"formula": "CdGeN2", "space_group": "I-42d", "property": "band gap under pressure", "method": {"name": "r²SCAN, from cells of slightly less and more volume with the shape and atoms relaxed, at 0 K", "program": "dft", "known_error": "In our tests of r²SCAN on nine mostly stiff crystals without moments, the gap's dE/d ln V was on average 1.0 eV from the measured one and its dE/dP 7 meV per GPa, though a soft crystal's error per GPa can be many times that."}, "notes": ["The remaining notes are on the crystal's structure and ground state.", "The gap in r²SCAN is typically 20 to 30% too narrow, by our tests."], "values": {"gap_slope_with_pressure_meV_per_GPa": 30.0, "gap_slope_with_log_volume_eV": -4.87, "least_direct_gap_slope_with_log_volume_eV": -4.87, "hydrostatic_bulk_modulus_GPa": 162}, "structure": {"cell": {"a": 4.92, "c": 8.624}, "sites": [["Cd", "4a", 0, 0, 0], ["Ge", "4b", 0, 0, 0.5], ["N", "8d", 0.3186, 0.25, 0.125]], "relaxed_in": "r²SCAN", "starting_structure": "a calculated one from the Materials Project"}, "ground_state": {"method": "r²SCAN", "program": "dft", "energy_above_hull_meV_per_atom": 10, "band_gap_eV": 1.23, "magnetic_order": "none"}, "notes_on_the_results": {"notes": ["With 2% less and more volume (steps of 0.02 in ln V), and the shape and atoms relaxed, the pressure changes by +3.39 and −3.11 GPa, which is a bulk modulus of 162 GPa. Each 1% of volume changes a by 0.25% and c by 0.49%.", "The r²SCAN gap changes by +97 meV when squeezed and by −98 meV when stretched, so dE/d ln V is −4.87 eV and dE/dP is 30.0 meV per GPa.", "The gap stays direct, so the least direct gap has nearly the same slope.", "The remaining notes are on the crystal's structure and ground state.", "The crystal lies 10 meV per atom above another structure of this formula, one from the Materials Project in space group Pna2_1."]}, "run_times": {"this_property": ["r²SCAN relaxation in a fixed cell, 7 runs (8 atoms, 432 k-points): from 13 s (1 step) to 22 s (3 steps) on 4 vCPUs (AMD EPYC), summing to 1.9 min.", "r²SCAN single point with band energies, 3 runs (8 atoms, 5×5×5 k-mesh, bands at 42 k-points): 9 to 13 s each on 4 vCPUs (AMD EPYC), summing to 35 s.", "Together these used 9.8 vCPU-minutes."]}}